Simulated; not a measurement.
{"formula": "Sr3Zn8In3", "space_group": "Immm", "property": "electric field gradients and quadrupole couplings", "method": {"name": "r²SCAN", "program": "dft", "known_error": "In our tests on 74 crystals, 83 quadrupole couplings of various elements lay typically 10% from the measured ones, and within 25% four times in five, though small ones can be far off."}, "notes": ["The gradients are for atoms at rest. Vzz is the tensor's principal value of largest size. A coupling is the size of eQVzz/h, for the isotope's tabulated quadrupole moment Q (Stone, IAEA, INDC(NDS)-0833, 2021). A site's number counts its element's sites in the structure's order.", "Spin–orbit coupling is left out, which can move the gradients at and beside In. In our tests it moved some heavy elements' by next to nothing, and Bi's in Bi₂Se₃ by over half."], "caution": "Some of these results are doubtful; see the notes after them.", "values": {"sites": {"Sr1": {"Vzz_1e21_V_per_m2": 2.54, "asymmetry": 0.84, "isotope": "87Sr", "quadrupole_coupling_size_MHz": 18.7, "highest_NQR_line_MHz": 2.94}, "Sr2": {"Vzz_1e21_V_per_m2": -2.66, "asymmetry": 0.63, "isotope": "87Sr", "quadrupole_coupling_size_MHz": 19.6, "highest_NQR_line_MHz": 3.15}, "Zn1": {"Vzz_1e21_V_per_m2": 2.33, "asymmetry": 0.33, "isotope": "67Zn", "quadrupole_coupling_size_MHz": 6.89, "highest_NQR_line_MHz": 2.02}, "Zn2": {"Vzz_1e21_V_per_m2": 1.53, "asymmetry": 0.45, "isotope": "67Zn", "quadrupole_coupling_size_MHz": 4.51, "highest_NQR_line_MHz": 1.3}, "In1": {"Vzz_1e21_V_per_m2": -5.86, "asymmetry": 0.63, "Vzz_axis": "along c", "isotope": "115In", "quadrupole_coupling_size_MHz": 109, "highest_NQR_line_MHz": 17.6}, "In2": {"Vzz_1e21_V_per_m2": -5.62, "asymmetry": 0.79, "Vzz_axis": "along c", "isotope": "115In", "quadrupole_coupling_size_MHz": 105, "highest_NQR_line_MHz": 16.6}}}, "structure": {"cell": {"a": 4.521, "b": 9.895, "c": 13.732}, "sites": [["Sr", "2a", 0, 0, 0], ["Sr", "4i", 0, 0, 0.3029], ["Zn", "8l", 0, 0.2646, 0.1515], ["Zn", "8l", 0, 0.367, 0.3324], ["In", "2d", 0.5, 0, 0.5], ["In", "4h", 0, 0.2188, 0.5]], "relaxed_in": "r²SCAN", "starting_structure": "a calculated one from the Alexandria database"}, "ground_state": {"method": "r²SCAN", "program": "dft", "energy_above_hull_meV_per_atom": 85, "magnetic_order": "none"}, "notes_on_the_results": {"notes": ["At In1, a coarser mesh of k-points changes the gradient by 8%.", "At In2, a coarser mesh of k-points changes the gradient by 5%.", "By Löwdin's projections, In1's p orbital along the axis of Vzz holds 1.00 electrons, and the two across it 0.72 each on average; In2's p orbital along the axis of Vzz holds 1.04 electrons, and the two across it 0.87 each on average. These counts move charge from anions to cations, so they compare only between sites with like neighbours, and to about 0.03 electron. In our tests such counts followed large changes of a gradient, but not always those of about 10%.", "At Sr1, Sr2, Zn1 and Zn2, a coarser mesh of k-points may change the gradient by up to a quarter, or by 0.04 × 10²¹ V/m² where it is small.", "Where the asymmetry is near 1, Vzz's sign and axis say little."]}, "run_times": {"this_property": ["r²SCAN single point with electric field gradients, 2 runs (14 atoms): 18 s (288 k-points) and 22 s (675 k-points) on 16 vCPUs (AMD EPYC).", "r²SCAN single point (14 atoms, 288 k-points): 19 s on 16 vCPUs (AMD EPYC).", "Together these used 16 vCPU-minutes."]}}